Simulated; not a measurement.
{"formula": "CuInF6", "space_group": "R-3", "property": "phonon spectrum", "method": {"name": "harmonic phonons by finite displacements in r²SCAN", "program": "The DFT code for the forces and phonopy 4.13 for the interpolation, with our own scripts for the force constants and sums", "known_error": "In our tests of r²SCAN on magnetic insulators, mostly with a U, the highest optical frequency at Γ, without any longitudinal shift, was typically 1% from the measured one and at worst 35% (17 crystals), and the entropy, which lacks the spins' part, up to 22% too low (4)."}, "notes": ["The force constants are from frozen waves at 4 distinct wavevectors, on a superlattice that is at least 10 Å across.", "The LO–TO splitting is from Born charges and ε∞ found by perturbation theory with PBEsol+U, on the crystal as relaxed in PBEsol+U, with a U of 7 eV on Cu, so the longitudinal modes and the highest frequency are less sure than the rest.", "The optical frequencies at Γ are without the shift of the longitudinal modes.", "The sums over the modes are given whether or not the crystal survives to each temperature, and leave out anharmonicity, thermal expansion and the spins' part.", "An instability between the calculated wavevectors could be missed, as could a weak one to a uniform strain.", "The Debye temperature is that of a Debye spectrum with the same mean frequency, and can lie far from the usual one, which rests on the sound waves.", "The dispersion's lines are in the reciprocal axes of the conventional cell, and run from Γ up to the wave that doubles the primitive cell. A point with * is interpolated, which is least sure for the lowest branches, and can make a real mode imaginary. At ζ = 0 the longitudinal modes have their shift for that direction.", "Wavevectors q are in the reciprocal axes of the conventional cell.", "The remaining notes are on the crystal's structure and ground state.", "r²SCAN can choose the wrong magnetic order, or give one to a crystal that really has none."], "caution": "The crystal's structure or ground state is in some doubt; see the notes after the results.", "structure": {"cell": {"a": 5.01, "c": 13.77}, "sites": [["Cu", "3a", 0, 0, 0], ["In", "3b", 0, 0, 0.5], ["F", "18f", 0.0216, 0.3663, 0.7462]], "relaxed_in": "r²SCAN", "starting_structure": "a calculated one, made by putting other elements into a structure from the Materials Project or the Crystallography Open Database and relaxing it with the learned potential PET-OMat"}, "values": {"has_imaginary_modes": false, "highest_frequency_cm-1": 608, "optical_frequencies_at_gamma_cm-1": [146, 146, 155, 155, 161, 205, 205, 242, 249, 270, 302, 302, 357, 361, 361, 445, 445, 514, 522, 522, 587], "highest_longitudinal_frequency_at_gamma_cm-1": 595, "frequencies_at_zone_boundary_cm-1": {"q = (0, 1/2, 1)": [63, 65, 93, 131, 139, 154, 165, 171, 194, 213, 230, 249, 262, 273, 309, 356, 374, 390, 445, 515, 520, 524, 534, 564], "q = (1/2, 0, 1/2)": [84, 99, 109, 122, 124, 149, 155, 183, 190, 222, 234, 264, 283, 300, 306, 327, 341, 356, 483, 486, 491, 493, 585, 600], "q = (0, 0, 3/2)": [94, 94, 121, 121, 123, 163, 164, 164, 211, 211, 227, 250, 298, 298, 311, 337, 337, 337, 484, 484, 495, 495, 586, 608]}, "dispersion_cm-1": {"(ζ, 0, 0)": {"ζ = 0": [0, 0, 0, 146, 146, 155, 161, 167, 205, 218, 242, 249, 270, 302, 302, 357, 361, 375, 445, 445, 514, 522, 587, 590], "ζ = 3/8*": [64, 84, 98, 122, 130, 158, 161, 175, 195, 209, 247, 258, 267, 297, 316, 323, 355, 366, 462, 480, 499, 513, 581, 593], "ζ = 3/4*": [67, 91, 106, 123, 143, 150, 158, 175, 200, 219, 225, 255, 282, 297, 308, 333, 343, 372, 465, 485, 493, 521, 578, 591], "ζ = 9/8*": [68, 83, 104, 128, 137, 158, 162, 167, 206, 214, 229, 253, 288, 298, 301, 337, 352, 355, 462, 481, 503, 514, 582, 599], "ζ = 3/2": [63, 65, 93, 131, 139, 154, 165, 171, 194, 213, 230, 249, 262, 273, 309, 356, 374, 390, 445, 515, 520, 524, 534, 564]}, "(ζ, ζ, 0)": {"ζ = 0": [0, 0, 0, 146, 146, 155, 161, 167, 205, 218, 242, 249, 270, 302, 302, 357, 361, 375, 445, 445, 514, 522, 587, 590], "ζ = 1/6*": [48, 71, 84, 122, 138, 157, 168, 176, 195, 203, 251, 255, 268, 301, 311, 330, 348, 376, 455, 470, 503, 519, 584, 593], "ζ = 1/4*": [67, 88, 102, 121, 139, 149, 159, 169, 203, 208, 243, 258, 268, 305, 307, 315, 353, 378, 465, 483, 492, 518, 579, 589], "ζ = 1/3*": [79, 86, 92, 131, 136, 151, 160, 163, 206, 218, 228, 255, 269, 292, 304, 325, 367, 381, 470, 479, 502, 519, 572, 578], "ζ = 1/2": [63, 65, 93, 131, 139, 154, 165, 171, 194, 213, 230, 249, 262, 273, 309, 356, 374, 390, 445, 515, 520, 524, 534, 564]}, "(0, 0, ζ)": {"ζ = 0": [0, 0, 0, 146, 146, 155, 155, 189, 205, 205, 242, 258, 270, 302, 302, 359, 361, 361, 445, 445, 522, 522, 587, 595], "ζ = 3/8*": [32, 32, 44, 142, 142, 156, 156, 185, 207, 207, 240, 259, 273, 301, 301, 357, 357, 357, 450, 450, 520, 520, 587, 598], "ζ = 3/4*": [61, 61, 83, 135, 135, 159, 159, 175, 209, 209, 235, 256, 286, 300, 300, 348, 348, 352, 461, 461, 513, 513, 586, 603], "ζ = 9/8*": [83, 83, 112, 126, 126, 162, 162, 167, 211, 211, 230, 252, 299, 299, 302, 340, 340, 343, 475, 475, 503, 503, 586, 607], "ζ = 3/2": [94, 94, 121, 121, 123, 163, 164, 164, 211, 211, 227, 250, 298, 298, 311, 337, 337, 337, 484, 484, 495, 495, 586, 608]}}, "density_of_states": {"bin_width_cm-1": 40, "percent_of_modes": [0, 5, 7, 14, 9, 10, 9, 9, 7, 6, 0, 5, 10, 1, 8, 0]}, "mean_frequency_cm-1": 290, "mean_frequency_by_element_cm-1": {"Cu": 288, "In": 175, "F": 309}, "debye_temperature_of_the_mean_frequency_K": 556, "widest_gap_cm-1": 55, "branch_groups": [{"branches": 18, "range_cm-1": [0, 390], "kinetic_energy_percent": {"F": 71, "In": 16, "Cu": 13}}, {"branches": 4, "range_cm-1": [445, 524], "kinetic_energy_percent": {"F": 86, "Cu": 12}}, {"branches": 2, "range_cm-1": [534, 608], "kinetic_energy_percent": {"F": 91}}], "zero_point_energy_meV_per_atom": 53.9, "vibrational_free_energy_meV_per_atom": {"50 K": 54, "100 K": 52, "200 K": 40, "298 K": 20, "600 K": -79, "1000 K": -269}, "vibrational_entropy_J_per_K_mol_atoms": {"50 K": 1.7, "100 K": 6.2, "200 K": 15.6, "298 K": 23.3, "600 K": 39.0, "1000 K": 51.3}, "isochoric_heat_capacity_J_per_K_mol_atoms": {"50 K": 3.7, "100 K": 9.8, "200 K": 17.3, "298 K": 20.7, "600 K": 23.7, "1000 K": 24.5}, "isochoric_specific_heat_at_298_K_J_per_g_K": 0.567, "mean_on_site_force_constant_N_per_m": {"Cu": 399, "In": 311, "F": 134}, "rms_displacement_along_one_axis_at_298_K_Å": {"Cu": 0.076, "In": 0.081, "F": 0.11}, "rms_displacement_along_one_axis_at_0_K_Å": {"Cu": 0.038, "In": 0.036, "F": 0.063}, "rms_displacement_by_axis_at_298_K_Å": {"Cu": {"c": 0.072, "perpendicular to c": 0.078}, "In": {"c": 0.078, "perpendicular to c": 0.083}, "F": {"c": 0.114, "perpendicular to c": 0.108}}}, "ground_state": {"method": "r²SCAN", "program": "dft", "energy_above_hull_meV_per_atom": 9, "magnetic_order": "antiferromagnetic"}, "notes_on_the_results": {"notes": ["The zone's boundary is listed only where a wave doubles the cell. The softest mode there has 46% of its kinetic energy on In, 31% on F and 23% on Cu, and moves the atoms mostly perpendicular to c.", "The forces are those of its calculated antiferromagnetic order at 0 K.", "The remaining notes are on the crystal's structure and ground state.", "Without a U, the gap in r²SCAN of a compound with moments on an open d shell can be several times too narrow."]}, "run_times": {"this_property": ["r²SCAN single point (16 atoms, 108 k-points, spin-polarised): 16 s on 4 vCPUs (AMD EPYC).", "r²SCAN single point, 42 runs (spin-polarised): from 9 s (16 atoms, 108 k-points) to 28 s (32 atoms, 54 k-points) on 16 vCPUs, summing to 13 min.", "PBEsol+U single point (16 atoms, 49 k-points, spin-polarised): 9 s on 4 vCPUs (AMD EPYC).", "PBEsol+U single point (16 atoms, 242 k-points, spin-polarised): 9 s on 16 vCPUs (AMD EPYC).", "PBEsol+U relaxation (16 atoms, 49 k-points, spin-polarised, 7 steps): 10 s on 16 vCPUs (AMD EPYC).", "PBEsol+U single point with band energies, 2 runs (16 atoms, 242 k-points, spin-polarised): 9 s (bands at 14 k-points) and 12 s (bands at 48 k-points) on 16 vCPUs (AMD EPYC).", "PBEsol+U DFPT permittivity and Born charges with their ground state (16 atoms, 81 k-points, further k-points of its own for the field's response, spin-polarised): 26 s on 16 vCPUs (AMD EPYC).", "phonopy, phonon spectrum and thermal properties from given force constants (8 atoms): 4 s on 4 vCPUs (Intel Xeon).", "phonopy, phonon density of states from given force constants (8 atoms): 3 s on 4 vCPUs (Intel Xeon).", "phonopy, phonon dispersion from given force constants (8 atoms): 1 s on 4 vCPUs (Intel Xeon).", "Together these used 3.9 vCPU-hours."]}}